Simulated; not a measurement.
{"material": "amorphous Ta₄₄W₃₃Nb₂₃ oxide", "family": "optical oxide films and glasses", "design": {"base": "Ta", "second": "Nb", "second_percent": 23, "third": "W", "third_percent": 33, "fourth": null, "fourth_percent": 0}, "nominal_atomic_percent": {"Nb": 6.28, "O": 72.71, "Ta": 12.01, "W": 9.0}, "method": "One cell of this glass, which learned potentials quenched from the melt and DFT then relaxed. One cell's values scatter about the glass's. Springs kept the hot anions from pairing. So fast a quench leaves more disorder than a real glass has, and the composition may really crystallise or unmix. VASP then calculated the cells in r²SCAN+rVV10 at one k-point, without spin. A cell counts as relaxed if no force is over 0.15 eV/Å. A learned potential proposes how the ions follow a strain or a field, and directions in which it slides are pinned. That can leave one cell's modulus a fifth too high. The moduli are Voigt's averages, an upper bound. Neighbours are counted within 1.32 times the cation's usual distance to its three nearest anions, and their means are over the cations. The mean bond length averages each kind of bond's median. The formation energy is from the elements' crystals and molecules, whose runs had their own cutoff and k-meshes, with no correction. The electrons' responses are plain r²SCAN's. The spectrum is of independent electrons on a finer mesh, with the empty bands raised by HSE06's shift. Tauc's line is fitted where α is 30,000 to 200,000 per cm, and no gap is given where it ends well below the cells' lowest transitions. The index is at 633 nm, from ε∞ in a finite field, with that spectrum's dispersion.", "check_against_measurements": {"summary": "Against measurements on dense films and bulk glasses of oxides and oxynitrides, this method's mean error, and its root-mean-square error in a change, were: density 1% low and 5% (45 cases); Young's modulus 18% low and 21% (29 cases); index 1% high and 3% (34 cases); dielectric constant κ 3% low and 37% (76 cases); Tauc gap 13% low and 23% (31 cases, and 1 with no value). Over amorphous materials of all sorts, they were 1% high and 2% for 50 bond lengths, and 1% high and 13% for 53 coordination numbers. No formation energy or thermal conductivity was compared.", "properties": {"density": {"bar": "met", "least_change_taken_as_resolved": "12%"}, "Young's modulus": {"bar": "missed, with an error in a change of 21% (23% among films), against a bar of 11% and 64% for predicting no change", "least_change_taken_as_resolved": "26%"}, "refractive index": {"bar": "missed, with an error in a change of 4.1% among films, against a bar of 3.5% and 19% for predicting no change", "least_change_taken_as_resolved": "7%"}, "dielectric constant κ": {"bar": "missed, with an error in a change of 37% (45% among films), against a bar of 15% and 90% for predicting no change", "least_change_taken_as_resolved": "57%"}, "Tauc gap": {"bar": "missed, with an error in a change of 23%, against a bar of 9% and 39% for predicting no change", "least_change_taken_as_resolved": "26%"}, "mean bond length": {"bar": "missed, with an error in a change of 2.7% among films, against a bar of 2% and 22% for predicting no change", "least_change_taken_as_resolved": "4%"}, "mean coordination number": {"bar": "missed, with an error in a change of 13% (15% among films), against a bar of 10% and 69% for predicting no change", "least_change_taken_as_resolved": "17%"}}}, "atoms_in_the_cell": {"Nb": 6, "O": 72, "Ta": 12, "W": 9}, "density_g_per_cm3": 5.747, "youngs_modulus_gpa": 61.872, "mean_coordination": 5.519, "mean_bond_length_angstrom": 1.93, "formation_energy_ev_per_atom": -2.679, "bulk_modulus_gpa": 47.09, "shear_modulus_gpa": 24.15, "failures": [], "structure_from_the_learned_potential": {"cubic_cell_side_angstrom": 11.827, "positions_angstrom": {"Nb": [[6.415, 11.188, 1.472], [1.745, 10.961, 10.693], [2.573, 0.368, 2.088], [11.766, 1.391, 11.739], [4.888, 10.363, 8.538], [5.779, 1.515, 7.279]], "O": [[9.124, 7.277, 0.864], [11.246, 3.891, 6.223], [11.487, 9.007, 4.494], [8.028, 2.808, 11.21], [5.767, 4.981, 4.245], [4.92, 11.308, 6.669], [8.421, 0.736, 9.465], [0.981, 1.193, 1.542], [6.138, 8.877, 5.455], [5.955, 9.44, 9.84], [5.13, 7.912, 2.983], [4.108, 1.78, 6.223], [10.583, 6.788, 6.084], [9.056, 7.844, 4.063], [6.508, 10.983, 3.73], [6.737, 1.421, 1.899], [1.401, 6.113, 5.717], [0.975, 4.936, 3.54], [9.14, 4.734, 1.499], [3.832, 7.141, 5.28], [8.586, 8.135, 7.163], [9.445, 5.439, 10.609], [3.359, 2.164, 1.616], [10.86, 1.503, 9.881], [10.68, 7.94, 9.242], [3.663, 10.049, 4.669], [9.838, 9.424, 11.43], [1.179, 9.171, 10.293], [1.462, 1.06, 10.645], [2.597, 10.997, 0.473], [4.152, 8.795, 7.76], [3.743, 5.753, 2.921], [11.605, 6.887, 11.393], [5.799, 9.552, 0.789], [3.409, 8.297, 11.692], [4.626, 0.134, 1.818], [9.988, 0.731, 0.628], [10.922, 10.08, 2.213], [5.592, 0.408, 8.961], [6.459, 2.589, 8.749], [3.329, 10.803, 9.51], [5.665, 6.684, 0.547], [5.618, 4.095, 1.668], [2.66, 0.727, 3.928], [10.164, 0.791, 7.236], [6.029, 3.328, 6.397], [10.041, 5.206, 3.877], [11.062, 9.442, 6.92], [8.342, 10.697, 1.591], [11.761, 11.183, 11.673], [11.826, 10.992, 8.975], [2.061, 5.987, 0.781], [5.064, 2.423, 3.685], [6.718, 11.821, 11.544], [7.39, 6.311, 2.716], [1.912, 7.642, 3.534], [7.115, 0.734, 6.256], [9.284, 10.302, 8.904], [1.637, 8.12, 7.867], [1.586, 10.395, 2.886], [3.278, 4.351, 5.097], [1.104, 8.579, 1.099], [8.728, 10.193, 5.426], [11.138, 3.217, 0.087], [5.396, 2.206, 11.547], [2.179, 6.676, 9.956], [1.982, 11.516, 6.64], [3.507, 5.873, 7.597], [11.158, 7.367, 2.558], [6.791, 10.112, 7.579], [8.036, 7.792, 10.061], [4.718, 7.185, 9.705]], "Ta": [[0.118, 9.052, 8.507], [7.004, 10.732, 5.495], [9.726, 7.345, 10.951], [5.652, 5.95, 2.321], [9.417, 6.548, 2.7], [9.914, 8.497, 5.656], [7.984, 9.048, 8.617], [11.418, 5.282, 5.224], [6.918, 1.505, 10.275], [5.163, 8.167, 11.325], [9.422, 3.968, 11.744], [3.306, 0.023, 5.593]], "W": [[4.629, 8.521, 4.575], [0.615, 8.854, 2.946], [10.183, 0.219, 8.816], [4.939, 3.616, 4.979], [1.544, 7.299, 11.667], [3.23, 7.249, 8.532], [5.207, 2.301, 1.506], [10.018, 10.692, 0.848], [2.344, 5.85, 4.166]]}}, "structure_relaxed_by_dft": {"cubic_cell_side_angstrom": 11.695, "positions_angstrom": {"Nb": [[6.371, 11.055, 1.507], [1.725, 10.841, 10.512], [2.511, 0.282, 2.107], [11.666, 1.425, 11.605], [4.817, 10.232, 8.325], [5.728, 1.565, 7.228]], "O": [[9.028, 7.205, 0.898], [11.156, 3.803, 6.239], [11.369, 8.923, 4.486], [7.919, 2.749, 11.119], [5.678, 4.944, 4.183], [4.884, 11.204, 6.526], [8.331, 0.772, 9.264], [0.931, 1.16, 1.544], [6.063, 8.804, 5.378], [5.919, 9.334, 9.648], [5.037, 7.853, 2.911], [4.048, 1.829, 6.195], [10.456, 6.714, 6.089], [8.942, 7.779, 4.038], [6.405, 10.847, 3.637], [6.642, 1.356, 1.855], [1.364, 6.071, 5.692], [0.912, 4.885, 3.523], [9.024, 4.672, 1.521], [3.814, 7.022, 5.237], [8.435, 8.046, 7.105], [9.298, 5.36, 10.48], [3.256, 2.161, 1.603], [10.783, 1.541, 9.718], [10.515, 7.807, 9.114], [3.567, 9.976, 4.634], [9.742, 9.308, 11.303], [1.173, 9.002, 10.172], [1.477, 1.08, 10.498], [2.562, 10.853, 0.424], [4.127, 8.64, 7.584], [3.67, 5.678, 2.866], [11.482, 6.793, 11.282], [5.732, 9.44, 0.74], [3.423, 8.138, 11.512], [4.517, 0.127, 1.826], [9.852, 0.78, 0.58], [10.835, 10.001, 2.202], [5.528, 0.406, 8.847], [6.336, 2.635, 8.686], [3.29, 10.641, 9.345], [5.683, 6.567, 0.489], [5.549, 4.042, 1.642], [2.56, 0.81, 3.929], [10.12, 0.766, 7.079], [6.01, 3.349, 6.331], [9.892, 5.122, 3.901], [10.921, 9.409, 6.863], [8.266, 10.568, 1.6], [11.623, 11.065, 11.512], [0.049, 10.858, 8.896], [2.042, 5.856, 0.783], [5.02, 2.366, 3.649], [6.675, 11.659, 11.394], [7.296, 6.254, 2.74], [1.942, 7.591, 3.528], [7.065, 0.793, 6.167], [9.195, 10.187, 8.843], [1.629, 7.976, 7.728], [1.606, 10.31, 2.853], [3.184, 4.264, 5.04], [1.149, 8.478, 1.099], [8.647, 10.126, 5.352], [11.073, 3.24, 0.08], [5.26, 2.144, 11.387], [2.175, 6.519, 9.816], [1.941, 11.404, 6.675], [3.481, 5.651, 7.487], [11.072, 7.287, 2.561], [6.743, 10.068, 7.461], [7.867, 7.714, 10.038], [4.716, 7.059, 9.514]], "Ta": [[0.134, 8.915, 8.414], [6.926, 10.675, 5.431], [9.613, 7.247, 10.832], [5.561, 5.885, 2.276], [9.274, 6.45, 2.705], [9.777, 8.419, 5.643], [7.854, 8.968, 8.575], [11.282, 5.201, 5.234], [6.825, 1.468, 10.175], [5.194, 8.058, 11.148], [9.313, 3.903, 11.631], [3.208, 0.084, 5.559]], "W": [[4.542, 8.446, 4.52], [0.598, 8.736, 2.932], [10.092, 0.243, 8.685], [4.876, 3.569, 4.936], [1.567, 7.191, 11.535], [3.222, 7.066, 8.384], [5.08, 2.254, 1.482], [9.937, 10.606, 0.822], [2.311, 5.773, 4.146]]}}, "run_times": ["melt and quench on the learned potential PET-MAD-S 1.6 (with VASP's single points, to correct its pressure), 6 runs (99 atoms): 6,973 to 14,749 s each on 4 vCPUs (AMD EPYC).", "r²SCAN+rVV10 relaxation in VASP, 6 runs (99 atoms): 813 to 7,604 s each on 16 vCPUs (AMD EPYC, Intel Xeon).", "r²SCAN response to a field in VASP, 4 runs (99 atoms): 3,031 to 4,730 s each on 16 vCPUs (AMD EPYC, Intel Xeon).", "r²SCAN+rVV10 force constants in VASP, 4 runs (99 atoms): 703 to 1,380 s each on 16 vCPUs (AMD EPYC, Intel Xeon).", "r²SCAN+rVV10 elastic constants in VASP, 5 runs (99 atoms): 1,314 to 3,713 s each on 16 vCPUs (AMD EPYC, Intel Xeon).", "HSE06 levels in VASP, 4 runs (99 atoms): 272 to 369 s each on 16 vCPUs (AMD EPYC, Intel Xeon).", "r²SCAN optical spectrum in VASP, 4 runs (99 atoms): 906 to 1,223 s each on 16 vCPUs (AMD EPYC).", "r²SCAN+rVV10 elastic constants in VASP, with no result: 2,457 s on 16 vCPUs (AMD EPYC).", "r²SCAN response to a field in VASP (again, by damped steps, as the Born charges had missed their sum rule) (99 atoms): 6,957 s on 16 vCPUs (AMD EPYC)."]}